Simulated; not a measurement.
{"capacitor": "A film of polar (Pca2₁) ZrO₂ (001), 8 cation planes thick, at the polar bulk's lattice, between O-ended IrO₂(100) electrodes, polarised upwards, with one O moved from the film's outermost layer into the electrode at the top face", "model": "It's a periodic stack at 0 K, which starts as one domain with abrupt, coherent interfaces, though the search may move their outermost anions. One slab of the electrode joins the film's top to the next image's bottom, which shorts the capacitor. The cell's area is 80.0 Å², each plane has 6 of the film's cations, and the electrodes are strained onto it. Unless a change is named, the film starts stoichiometric, with each face ending in half of a plane of O, one for each outermost cation. Polarisation is counted from the cubic fluorite's, with every O kept between its two planes of cations.", "method": "Plane-wave PAW DFT in VASP 6.6.1 at 520 eV, with 2 irreducible k-points, Gaussian smearing of 0.15 eV and no spin. For each face the learned potential PET-MAD proposed structures, from a basin-hopping search of the registry and the outermost atoms' places, at one orientation of the electrode. Where it found several low ones, they were ranked by three DFT steps each, in a film of 6 cation planes whose middle was held as in the bulk. The whole stack's atoms and its third cell vector were then relaxed in r²SCAN+rVV10, with PET-MAD proposing the steps. Every other method is a single point on that structure. In that relaxed stack PET-MAD tried 18 anions to take and 24 places for the atom. After three DFT steps its best starts had 0.00 eV and 0.04 eV over the one that was relaxed in r²SCAN+rVV10, as a neutral cell. The defect repeats every 80 Å² (1.3×10¹⁴ cm⁻²), with its nearest image 5.3 Å away. A defect can trade electrons with the electrodes, and a charged one is then a sheet of charge, which can cost more than a dilute one would. No atom enters or leaves the cell. Where atoms took each other's sites, the defect is given where it ended. The emptied site is carried with the cation planes beside it. The bands' shifts are those of the electrostatic potential at the cations. A barrier is the distance from the Fermi level to the film's band edge, extrapolated to its outermost cations along the straight line of the electrostatic potential at its middle's atoms, whose slope is the field. In a polar (001) fluorite that line is fitted with a tail from each face, which falls to 31% a plane, so its field is the one that the middle would have without the faces' distortions. r²SCAN+rVV10's edges are those of a crystal that repeats the film's middle, on a Γ-centred mesh and without spin–orbit coupling. A layer's offset is null where it lacks a fifth or more of the bulk's anions. The outermost layer has the O on both sides of the outermost cations.", "known_errors": "Against measurements of which electrode takes more oxygen from Hf₀.₅Zr₀.₅O₂, three of four pairs are in the right order, which just misses our mark. TiN rightly comes before RuO₂, Mo and Pt, but W wrongly comes after Pt, by 0.3 eV (9%). Faces of nearly the same energy can have very different barriers, and the search can miss a lower one. Between HfO₂, Hf₀.₅Zr₀.₅O₂ and ZrO₂ on one electrode, beyond the usual shift between those films, 30% of the barriers differed by over 0.25 eV (14% of their mean), and the worst by 2.5 eV, which can reverse the change on switching. So such a difference may come from the face that was found, and not from the film or electrode.", "numerical_checks": "The relaxation took 16 DFT points, and left a largest force of 0.015 eV/Å. A single point with spin ended with moments of up to 0.37 µB, on Ir, and an energy 0.018 eV a cell lower.", "doubts": ["Some of these results are doubtful; see the notes after them."], "the_film's_bulk": {"lattice": "stress-free", "atoms_in_its_cell": 12, "that_cell's_r²SCAN+rVV10_edges_A": [5.269, 5.059, 5.081], "angles_deg": [90.0, 90.0, 90.0], "gaps_eV": {"r²SCAN+rVV10": 4.39, "PBEsol": 3.83, "LDA": 3.79, "RPBE": 3.93, "TASK": 5.1, "HSE06": 5.53}, "the_polar_phase's_r²SCAN+rVV10_polarisation_across_the_film_uC_per_cm2": 54.3, "its_PBEsol_optical_permittivity": 5.43}, "the_electrodes": {"crystal": "rutile IrO₂", "face": "O-ended IrO₂(100)", "r²SCAN+rVV10_bulk_a_b_c_A": [4.493, 4.493, 3.176], "principal_strains_to_fit_the_film_percent": [-2.5, -4.2], "atomic_planes": 15, "atoms_in_its_first_plane": {"O": 6}}, "energy_to_make_it_eV": {"r²SCAN+rVV10": 5.89, "PBEsol": 5.59, "LDA": 5.65, "RPBE": 5.59, "the_methods_agree_in_sign": "yes", "PBEsol_on_a_finer_k-mesh": 5.62, "r²SCAN+rVV10_with_spin": 5.91}, "without_the_defect": {"outcome": "All of its layers became tetragonal. Its middle is no longer one crystal: its layers differ, or its cells side by side do, as in domains. So no barrier or polarisation is given."}, "r²SCAN+rVV10_surroundings": {"the_emptied_site": {"height_above_the_bottom_cation_plane_A": 18.58, "its_nearest_atoms_before_A": "Zr 2.01; Ir 2.02; Zr 2.25; O 2.49; O 2.53; O 2.76; O 2.79; O 2.85", "and_after_A": "Ir 1.59; Zr 2.02; O 2.05; O 2.07; Zr 2.57; O 2.63; O 2.65; O 2.75"}, "the_moved_or_added_atom": {"height_above_the_bottom_cation_plane_A": 21.59, "its_nearest_atoms_A": "O 1.36; Ir 1.84; O 2.42; Ir 2.45; O 2.46; O 2.58; O 2.63; O 2.75", "Bader_charge_e": -0.4, "depth_past_the_electrode's_first_plane_of_metal_A": 1.29}, "electrons_that_the_electrode's_own_atoms_gain_at_the_bottom_and_top_by_Bader": [0.11, 0.34], "cation_planes_from_the_bottom": {"height_A": [0.0, 2.48, 5.04, 7.58, 10.12, 12.66, 15.25, 17.7], "cations'_offset_above_their_layer's_anions_A": [null, -0.04, -0.01, -0.02, -0.02, -0.01, 0.02, null], "that_offset_in_the_bulk_A": [0.29, 0.29, 0.29, 0.29, 0.29, 0.29, 0.29, 0.29], "states_at_the_Fermi_level_per_eV_and_cation": [0.033, 0.0021, 0.00017, 1.5e-05, 1.3e-05, 0.00014, 0.002, 0.036], "cations'_mean_Bader_charge_e": [2.65, 2.68, 2.68, 2.68, 2.68, 2.68, 2.67, 2.63], "that_offset_without_the_defect_A": [null, 0.0, 0.02, 0.02, 0.02, 0.02, 0.06, null], "the_defect's_shift_of_the_bands_against_the_Fermi_level_eV": [-0.1, -0.16, -0.19, -0.2, -0.21, -0.18, -0.18, -0.04]}}, "r²SCAN+rVV10_structure": {"formula": "O156Zr48Ir30", "cell_A": [[5.269, 0.0, 0.0], [0.0, 15.177, 0.0], [2.428, -0.708, 32.423]], "only_these_atoms_are_printed": "those within 4.5 Å of the defect", "the_emptied_site_x_y_z_A": [0.71, 1.22, 18.58], "atoms_x_y_z_A": "Zr 2.88 2.74 15.09; Zr 0.23 0.09 15.14; O 1.68 13.96 16.23; O 4.27 4.08 16.25; O 1.67 3.85 16.51; O 3.94 1.58 16.53; O 1.25 1.30 16.58; O 4.35 14.15 16.65; Zr 2.75 0.13 17.44; Zr 0.10 2.83 17.54; Zr 2.79 5.19 17.69; Zr 0.43 12.91 17.95; O 3.91 3.95 18.76; O 2.00 6.71 18.79; O 1.94 14.05 18.81; O 1.07 3.94 19.11; O 2.68 1.33 19.17; O 4.65 14.18 19.50; Ir 0.96 2.03 19.93; Ir 4.87 4.82 20.29; Ir 3.06 7.42 20.34; Ir 2.95 14.87 20.34; O 1.23 0.36 21.02; O 4.89 2.96 21.02; O 3.33 5.69 21.21; O 1.89 3.58 21.59; O 0.64 5.68 21.81; O 2.39 2.34 21.85; O 4.05 0.47 21.86; Ir 4.06 2.28 22.68; Ir 2.29 5.00 22.69; Ir 0.45 7.43 22.72; Ir 0.44 14.96 22.72; O 3.91 4.14 23.50; O 0.45 1.62 23.54; O 2.11 6.75 23.61; O 1.28 4.20 24.20; O 3.11 1.62 24.28; Ir 1.44 2.39 25.05; Ir 4.89 4.89 25.05"}, "notes_on_the_results": {"doubts": ["In the capacitor that it's compared with, the film didn't keep its starting state throughout."]}, "run_times": ["r²SCAN+rVV10 relaxation of the film's bulk crystal in VASP (12 atoms): 608 s on 32 vCPUs (AMD EPYC).", "r²SCAN+rVV10, PBEsol, LDA, RPBE, TASK band edges of the film's bulk crystal in VASP (12 atoms): 92 s on 32 vCPUs (AMD EPYC).", "HSE06 band edges of the film's bulk crystal in VASP (12 atoms): 2,387 s on 32 vCPUs (AMD EPYC).", "r²SCAN+rVV10 Berry phases and PBEsol optical permittivity of the film's bulk crystal in VASP (12 atoms): 736 s on 32 vCPUs (AMD EPYC).", "r²SCAN+rVV10 relaxation of an electrode's bulk crystal in VASP (6 atoms): 997 s on 16 vCPUs (AMD EPYC).", "search for an interface's structure with the learned potential PET-MAD, 2 runs (162 atoms): 1,075 to 1,426 s each on 32 vCPUs (AMD EPYC).", "first relaxation of a capacitor with the learned potential PET-MAD, 8 runs (198 to 234 atoms): 18 to 30 s each on 8 vCPUs (AMD EPYC, Intel Xeon).", "r²SCAN+rVV10 relaxation of a capacitor in VASP, with steps from PET-MAD, 14 runs (198 to 234 atoms): 1,821 to 9,514 s each on 32 vCPUs (AMD EPYC, Intel Xeon).", "search for a defect's site with the learned potential PET-MAD (234 atoms): 529 s on 32 vCPUs (AMD EPYC).", "r²SCAN+rVV10 single point of a capacitor in VASP, with Bader charges by critic2, 2 runs (234 atoms): 1,436 to 2,307 s each on 32 vCPUs (AMD EPYC).", "PBEsol, LDA, RPBE single points of a capacitor in VASP, 2 runs (234 atoms): 2,292 to 2,613 s each on 32 vCPUs (AMD EPYC).", "PBEsol single point of a capacitor in VASP, 2 runs (234 atoms): 1,325 to 2,229 s each on 32 vCPUs (AMD EPYC).", "r²SCAN+rVV10 single point of a capacitor with spin in VASP, 2 runs (234 atoms): 3,693 to 7,110 s each on 32 vCPUs (AMD EPYC, Intel Xeon).", "TASK single point of a capacitor in VASP (234 atoms): 1,451 s on 32 vCPUs (AMD EPYC).", "r²SCAN+rVV10 band edges and Berry phase of a crystal that repeats the film's middle in VASP (12 atoms): 60 s on 32 vCPUs (AMD EPYC)."]}